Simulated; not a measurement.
{"material": "amorphous TeO₂", "defect": "Zr in place of Te", "method": "These results are calculated by density functional theory, in the hybrid HSE06 unless a key names another functional. The film is modelled by 6 periodic cells, with no surface, which were chosen from 8 for a low energy and a wide gap. First the learned potential PET-MAD-S 1.6 quenched them from the melt at about 50 K/ps, with springs to keep hot anions from pairing. r²SCAN then aged each by keeping whichever of over 100 local disturbances lowered it, and r²SCAN+rVV10 relaxed it to zero stress. Plain r²SCAN then relaxed its atoms once more. Each site is a random Te atom of a cell. The film only relaxes about the defect, and isn't melted or annealed with it, so an impurity that was there during growth may be bonded otherwise. Our plane-wave PAW DFT code relaxed each charge at fixed volume and spin, first in r²SCAN (500 eV) from distorted starts and from the neighbouring charges' structures, and then in HSE06 (450 eV) from the best of those, at Γ. Spin–orbit coupling and zero-point motion are left out. Charged cells have Kumagai and Oba's correction, and vertical levels that of Gake et al., both in our own code, with the film's dielectric constants from perturbation theory in r²SCAN, at Γ in one to three of its cells.", "known_error": "In our tests, mostly on vacancies, H and main-group guests in oxides and nitrides, a site's thermodynamic level in HSE06 moved by 0.05 eV in VASP at the same structures (root mean square), by 0.2 in a cell four times as large, and by 0.2 with 60% more starts, which moved a mean of six sites by 0.1. Most hardly moved, and a few by 1 eV or more. Those starts moved HSE06's vertical levels by 0.4 eV, and formation energies in both HSE06 and r²SCAN by 0.2, apart from two sites in Si₃N₄. Where we compared them, HSE06's gaps of such cells lay from about 1.5 eV under measured ones (SiO₂ and AlN) to about 1 over (Nb₂O₅), so whether a level near an edge is in a real film's gap isn't settled.", "check_against_measurements": "In HSE06, eleven vertical levels in amorphous oxides were 0.9 eV from measured absorption, photoemission and detrapping energies (root mean square), which misses our bar of 0.6, though an absorption also has the attraction that these leave out. The error in a change was 1.2 eV, against 2.1 for predicting none. HSE06's thermodynamic levels in two silicate glasses failed against redox potentials in melts: under 80% of pairs were in order, and changes were worse than predicting none. A melt compensates each charge and these cells don't, and the errors follow the defect's charge, by about 1 eV for each unit.", "definitions": "A level is the Fermi level at which two relaxed charges are equal in energy, whatever barrier lies between them. A vertical level keeps the atoms of its first charge, and has no attraction between electron and hole. Each method's edges are its own highest filled and lowest empty levels of the same cell with nothing added. They can be tail states, and they and the film's own traps can lie on the miscoordinated atoms that a fast quench leaves. U is the level at which a charge gains an electron less that at which it loses one. It is given only at sites where every carrier is on or beside the defect, and the spin on the Zr changes in both steps with no bond between anions made or broken, so its mean needn't be the difference of the mean levels. A carrier counts as spread if under about half of it lies in a sphere of 15 atoms' volume. So small a cell can't hold a shallow, hydrogen-like state. A state with no unpaired electron is spin-restricted. Each method has its own state of each charge, which is the lowest that it found, except that one with a spread carrier has to be 0.7 eV lower to count, and one with a carrier trapped elsewhere 0.5 eV. Charges that weren't tried can be lower, as the film itself can trap further carriers. A bond is any contact within 0.45 Å of the covalent radii's sum that no third atom bridges at over 80°. Formation energies have the Fermi level at the method's own valence edge, and exchange atoms with ω-Zr and trigonal Te. They leave out what the glass itself gained, where undoing the defect shows a gain. If the Zr held all the change, its formal valence would be the charge plus 4. An atom's spin or share is that in its Voronoi cell.", "charges_tried": ["+1", "0", "−1"], "site": "4 of 6", "place_angstrom": [1.26, 2.94, 0.89], "bonds_of_the_Te_that_was_there_in_r2scan": "O at 1.86, O at 1.92, O at 2.06, O at 2.12 Å", "the_host_cells_atoms_by_number_of_bonds_in_r2scan": {"O": {"1": 3, "2": 59, "3": 6}, "Te": {"3": 8, "4": 15, "5": 11}}, "structure_before_relaxing_made_from_the_r2scan_host": {"lattice_angstrom": [[12.537, -0.058, 0.458], [-0.056, 11.544, 0.26], [0.458, 0.265, 11.559]], "positions_angstrom": {"O1": [10.78, 6.25, 7.0], "O2": [3.38, 7.62, 10.24], "O3": [12.35, 3.47, 6.59], "O4": [8.45, 5.75, 5.36], "O5": [10.99, 3.39, 11.59], "O6": [0.16, 9.71, 6.45], "O7": [2.92, 10.2, 11.82], "O8": [7.01, 1.0, 10.24], "O9": [11.35, 1.76, 4.79], "O10": [3.28, 4.28, 3.96], "O11": [6.28, 2.68, 6.14], "O12": [9.64, 2.76, 2.69], "O13": [7.9, 2.53, 0.79], "O14": [8.27, 0.73, 6.98], "O15": [9.73, 3.59, 6.33], "O16": [2.31, -0.44, 7.22], "O17": [4.28, 2.74, 9.45], "O18": [11.48, 2.67, 8.94], "O19": [4.43, 6.4, 12.42], "O20": [1.34, 10.95, 2.54], "O21": [1.52, 6.46, 3.62], "O22": [1.85, 5.16, 6.07], "O23": [5.46, 1.57, 0.75], "O24": [4.84, 11.61, 3.21], "O25": [7.72, 4.66, 2.72], "O26": [6.37, 2.29, 3.36], "O27": [4.58, 11.33, 9.63], "O28": [5.67, 8.5, 7.51], "O29": [2.14, 4.3, 10.76], "O30": [10.29, 7.3, 3.62], "O31": [10.35, 7.36, 0.86], "O32": [10.05, 8.6, 7.93], "O33": [11.82, 0.86, 2.49], "O34": [3.6, 8.21, 2.86], "O35": [6.98, 10.05, 10.44], "O36": [2.9, 8.18, 7.57], "O37": [4.67, 8.63, 0.32], "O38": [9.63, 0.25, 1.19], "O39": [6.56, 9.25, 3.88], "O40": [3.01, 2.3, 0.75], "O41": [5.58, 5.67, 7.06], "O42": [5.93, 11.35, 5.8], "O43": [8.91, 8.07, 10.22], "O44": [6.93, 10.94, 1.59], "O45": [7.34, 8.33, 0.96], "O46": [5.19, 3.94, 1.49], "O47": [10.16, 10.73, 6.66], "O48": [1.02, 9.2, 9.26], "O49": [8.82, 2.9, 9.76], "O50": [11.47, 10.47, 4.43], "O51": [7.74, 7.01, 8.02], "O52": [1.34, 2.24, 2.89], "O53": [12.22, 9.39, 1.2], "O54": [3.96, 9.32, 5.34], "O55": [3.1, 5.12, 8.42], "O56": [9.08, 9.53, 2.62], "O57": [1.91, 1.06, 9.57], "O58": [4.04, 6.66, 5.15], "O59": [2.25, 2.69, 7.28], "O60": [9.95, 11.22, 9.35], "O61": [6.67, 5.86, 0.29], "O62": [8.89, 8.91, 5.25], "O63": [5.78, 4.79, 4.5], "O64": [1.53, 4.6, 1.81], "O65": [11.48, 7.15, 9.66], "O66": [12.71, 0.88, 6.87], "O67": [0.73, 7.44, 10.99], "O68": [10.93, 4.95, 2.21], "Te69": [3.86, 4.52, 10.01], "Te70": [11.04, 2.03, 6.73], "Te71": [0.45, 0.61, 3.63], "Te72": [7.11, 2.78, 10.92], "Te73": [6.55, 11.16, 3.78], "Te74": [8.9, 10.4, 8.1], "Te75": [4.1, 9.6, 7.18], "Te76": [10.44, 2.04, 10.33], "Te77": [5.58, 5.74, 1.83], "Te78": [5.58, 11.17, 11.2], "Te79": [6.41, 1.03, 6.96], "Te80": [9.97, 0.86, 2.95], "Te81": [11.49, 6.75, 2.25], "Te82": [1.1, 4.16, 7.5], "Te83": [0.91, 10.87, 0.69], "Te84": [8.3, 8.12, 3.68], "Te85": [2.99, 7.88, 0.73], "Te86": [4.61, 2.18, 2.3], "Te87": [9.21, 4.03, 1.27], "Te88": [3.28, 1.3, 8.41], "Te89": [4.22, 4.83, 5.76], "Te90": [11.85, 8.58, 10.97], "Te91": [7.32, 3.64, 4.33], "Te92": [8.41, 10.08, 0.89], "Te93": [2.71, 7.94, 4.46], "Te94": [0.41, 11.0, 7.84], "Te95": [10.24, 5.22, 5.53], "Te96": [9.75, 6.88, 8.78], "Te97": [1.85, 7.46, 9.15], "Te98": [1.41, 4.57, 3.79], "Te99": [6.65, 7.13, 6.54], "Te100": [11.05, 9.24, 5.81], "Te101": [7.05, 8.03, 10.84], "Zr102": [1.26, 2.94, 0.89]}}, "gap_in_hse06_ev": 3.91, "gap_in_r2scan_ev": 3.1, "levels": [{"charges": "+1/0", "above_valence_edge_in_hse06_ev": 0.63, "below_conduction_edge_in_hse06_ev": 3.28, "above_valence_edge_in_r2scan_ev": 0.25, "notes_on_hse06": ["Here a carrier lies mainly on the film's atoms beyond the defect's first neighbours at charge +1, in a trap that the film has anyway or that the defect made."]}, {"charges": "0/−1", "above_valence_edge_in_hse06_ev": 2.93, "below_conduction_edge_in_hse06_ev": 0.98, "above_valence_edge_in_r2scan_ev": 2.32, "notes_on_hse06": ["Here a carrier lies mainly on the film's atoms beyond the defect's first neighbours at charge −1, in a trap that the film has anyway or that the defect made."]}], "states_in_hse06": [{"charge": "+1", "unpaired_electrons": 1, "carriers": "some trapped elsewhere in the film", "lowest_of_the_charges_tried_at_fermi_levels": "below 0.63 eV", "formation_energy_in_r2scan_ev": -7.2, "correction_included_in_hse06_ev": 0.08, "bonds_of_the_added_Zr": "O at 2.07, O at 2.08, O at 2.09, O at 2.14, O at 2.19, O at 2.30, O at 2.35 Å", "atoms_with_most_spin": [{"atom": "Te70", "spin": 0.31, "from_the_added_atom_angstrom": 5.6, "bonds": "O at 1.90, O at 1.92, O at 1.93, O at 2.01, O at 2.12 Å"}, {"atom": "O66", "spin": 0.18, "from_the_added_atom_angstrom": 5.8, "bonds": "Te at 1.92, Te at 2.02 Å"}, {"atom": "O18", "spin": 0.16, "from_the_added_atom_angstrom": 4.5, "bonds": "Te at 1.89, Te at 2.12 Å"}, {"atom": "O15", "spin": 0.13, "from_the_added_atom_angstrom": 5.8, "bonds": "Te at 1.92, Te at 2.01 Å"}], "other_minima": [{"uncorrected_energy_over_this_in_hse06_ev": 0.05, "unpaired_electrons": 1}, {"uncorrected_energy_over_this_in_hse06_ev": 0.63, "unpaired_electrons": 1, "carriers": "on or beside the defect"}], "unpaired_electrons_tried_in_either_method": [1], "starts": {"HSE06": 4, "r²SCAN": 18}, "largest_force_ev_per_angstrom": 0.035, "relaxed_positions_of_atoms_that_moved_over_0.15_angstrom": {"O1": [10.73, 6.28, 6.86], "O2": [3.46, 7.95, 10.15], "O3": [12.55, 3.55, 6.66], "O4": [8.44, 5.38, 5.41], "O5": [11.26, 2.86, 11.76], "O7": [3.04, 10.53, 11.99], "O8": [6.94, 1.07, 10.13], "O9": [11.35, 1.74, 4.98], "O11": [6.32, 2.73, 6.28], "O12": [9.33, 2.31, 2.81], "O13": [7.85, 2.3, 0.82], "O15": [9.9, 3.5, 6.61], "O16": [2.32, -0.57, 7.04], "O17": [3.78, 2.44, 9.91], "O19": [4.29, 6.53, 12.39], "O20": [1.32, 11.06, 2.69], "O21": [1.7, 6.48, 3.38], "O22": [2.17, 5.29, 6.31], "O23": [5.27, 1.72, 0.59], "O24": [4.92, 11.73, 3.1], "O25": [8.04, 4.57, 2.78], "O26": [6.24, 2.39, 3.38], "O28": [5.75, 8.72, 7.31], "O29": [1.38, 3.87, 10.79], "O30": [10.11, 7.08, 3.6], "O31": [10.54, 6.55, 0.81], "O33": [11.77, 0.99, 2.6], "O34": [3.6, 8.34, 2.72], "O36": [3.05, 8.29, 7.46], "O38": [9.76, -0.01, 1.23], "O40": [1.3, 1.31, 0.4], "O41": [5.3, 5.88, 7.08], "O42": [6.02, 11.49, 5.63], "O49": [9.01, 2.82, 9.9], "O52": [1.08, 2.39, 2.95], "O53": [12.01, 8.41, 1.8], "O54": [3.95, 9.38, 5.17], "O55": [2.98, 4.98, 8.93], "O56": [9.06, 9.34, 2.54], "O57": [1.69, 0.58, 9.28], "O58": [4.08, 6.65, 4.89], "O59": [2.26, 2.76, 7.52], "O61": [6.5, 5.93, 0.23], "O63": [5.94, 4.9, 4.5], "O64": [1.39, 4.46, 1.67], "O67": [0.94, 7.27, 10.83], "O68": [11.11, 4.1, 2.26], "Te69": [3.2, 4.15, 10.56], "Te70": [11.33, 2.12, 6.87], "Te71": [0.48, 0.71, 3.75], "Te75": [4.09, 9.77, 6.98], "Te76": [10.51, 1.78, 10.34], "Te77": [5.42, 5.82, 1.76], "Te80": [9.97, 0.52, 3.01], "Te81": [11.56, 6.73, 2.44], "Te82": [1.27, 4.33, 7.65], "Te83": [0.95, 11.04, 0.83], "Te85": [2.99, 8.08, 0.66], "Te87": [9.35, 3.73, 1.47], "Te90": [11.86, 8.13, 11.17], "Te93": [2.74, 7.94, 4.3], "Te94": [0.51, 10.87, 7.98], "Te95": [10.29, 5.06, 5.56], "Te97": [2.03, 7.58, 9.03], "Te98": [1.45, 4.57, 3.55], "Zr102": [0.15, 2.92, 1.05]}}, {"charge": "0", "unpaired_electrons": 0, "lowest_of_the_charges_tried_at_fermi_levels": "above 0.63 eV and below 2.93 eV", "formation_energy_in_r2scan_ev": -6.94, "bonds_of_the_added_Zr": "O at 2.07, O at 2.08, O at 2.09, O at 2.14, O at 2.19, O at 2.28, O at 2.34 Å", "unpaired_electrons_tried_in_either_method": [0], "starts": {"HSE06": 1, "r²SCAN": 17}, "largest_force_ev_per_angstrom": 0.033, "relaxed_positions_of_atoms_that_moved_over_0.15_angstrom": {"O2": [3.45, 7.96, 10.2], "O3": [12.47, 3.47, 6.7], "O4": [8.44, 5.52, 5.33], "O5": [11.27, 2.85, 11.92], "O7": [3.01, 10.51, 12.01], "O9": [11.36, 1.68, 4.97], "O11": [6.3, 2.7, 6.34], "O12": [9.34, 2.34, 2.89], "O13": [7.9, 2.31, 0.87], "O16": [2.33, -0.62, 7.04], "O17": [3.78, 2.43, 9.95], "O18": [11.69, 2.59, 9.13], "O19": [4.32, 6.55, 12.42], "O20": [1.31, 11.02, 2.71], "O21": [1.66, 6.48, 3.47], "O22": [2.08, 5.21, 6.34], "O23": [5.32, 1.75, 0.63], "O24": [4.93, 11.75, 3.13], "O25": [8.0, 4.58, 2.81], "O26": [6.26, 2.4, 3.43], "O28": [5.74, 8.7, 7.38], "O29": [1.39, 3.88, 10.88], "O30": [10.14, 7.14, 3.57], "O31": [10.53, 6.65, 0.81], "O33": [11.78, 0.98, 2.63], "O36": [3.04, 8.26, 7.52], "O38": [9.75, 0.02, 1.32], "O40": [1.31, 1.31, 0.45], "O41": [5.3, 5.88, 7.12], "O42": [6.01, 11.46, 5.66], "O49": [9.09, 2.82, 9.95], "O52": [1.11, 2.37, 3.03], "O53": [12.06, 8.52, 1.82], "O55": [2.99, 4.99, 9.02], "O56": [9.06, 9.38, 2.59], "O57": [1.7, 0.56, 9.3], "O58": [4.02, 6.66, 5.0], "O59": [2.26, 2.73, 7.56], "O61": [6.54, 5.94, 0.27], "O63": [5.89, 4.91, 4.56], "O64": [1.42, 4.45, 1.76], "O66": [12.8, 0.86, 7.0], "O67": [0.92, 7.21, 10.88], "O68": [11.14, 4.11, 2.34], "Te69": [3.2, 4.14, 10.63], "Te70": [11.18, 2.03, 6.87], "Te71": [0.48, 0.69, 3.8], "Te72": [7.28, 2.78, 10.94], "Te75": [4.07, 9.75, 7.05], "Te76": [10.63, 1.8, 10.41], "Te77": [5.45, 5.85, 1.79], "Te80": [9.99, 0.55, 3.1], "Te81": [11.59, 6.83, 2.39], "Te82": [1.15, 4.22, 7.65], "Te83": [0.92, 11.03, 0.86], "Te85": [2.99, 8.1, 0.69], "Te87": [9.4, 3.74, 1.53], "Te88": [3.23, 1.22, 8.54], "Te90": [11.9, 8.17, 11.07], "Te91": [7.4, 3.77, 4.45], "Te97": [2.03, 7.5, 9.08], "Te98": [1.44, 4.58, 3.63], "Zr102": [0.17, 2.92, 1.13]}}, {"charge": "−1", "unpaired_electrons": 1, "carriers": "some trapped elsewhere in the film", "lowest_of_the_charges_tried_at_fermi_levels": "above 2.93 eV", "formation_energy_in_r2scan_ev": -4.62, "correction_included_in_hse06_ev": 0.06, "bonds_of_the_added_Zr": "O at 2.07, O at 2.08, O at 2.08, O at 2.16, O at 2.18, O at 2.27, O at 2.35 Å", "atoms_with_most_spin": [{"atom": "Te79", "spin": 0.59, "from_the_added_atom_angstrom": 7.9, "bonds": "O at 1.84, O at 1.89 Å"}, {"atom": "O11", "spin": 0.16, "from_the_added_atom_angstrom": 7.9, "bonds": "Te at 1.84, Te at 2.32 Å"}], "other_minima": [{"uncorrected_energy_over_this_in_hse06_ev": 0.31, "unpaired_electrons": 1}], "unpaired_electrons_tried_in_either_method": [1], "starts": {"HSE06": 2, "r²SCAN": 13}, "largest_force_ev_per_angstrom": 0.044, "relaxed_positions_of_atoms_that_moved_over_0.15_angstrom": {"O1": [10.72, 6.41, 6.8], "O2": [3.56, 8.05, 10.11], "O3": [12.46, 3.53, 6.7], "O4": [8.44, 5.61, 5.27], "O5": [11.3, 2.86, 11.9], "O6": [0.02, 9.79, 6.45], "O7": [3.06, 10.5, 12.05], "O9": [11.32, 1.74, 4.96], "O11": [6.23, 2.82, 6.17], "O12": [9.38, 2.4, 2.89], "O13": [7.93, 2.33, 0.92], "O14": [8.17, 0.89, 7.18], "O15": [9.82, 3.68, 6.42], "O17": [3.85, 2.44, 9.88], "O18": [11.69, 2.62, 9.12], "O19": [4.33, 6.52, 12.35], "O20": [1.28, 11.03, 2.74], "O22": [2.11, 5.2, 6.31], "O23": [5.35, 1.68, 0.67], "O25": [8.01, 4.61, 2.75], "O28": [5.84, 8.71, 7.32], "O29": [1.44, 3.85, 10.86], "O30": [10.23, 7.17, 3.5], "O31": [10.62, 6.73, 0.71], "O32": [9.93, 8.67, 7.86], "O33": [11.77, 1.0, 2.62], "O34": [3.53, 8.29, 2.72], "O36": [3.17, 8.4, 7.39], "O38": [9.76, 0.06, 1.26], "O39": [6.55, 9.17, 3.72], "O40": [1.38, 1.32, 0.5], "O41": [5.34, 5.88, 7.06], "O42": [5.89, 11.05, 5.77], "O47": [9.95, 10.82, 6.58], "O48": [1.08, 9.15, 9.09], "O49": [9.09, 2.82, 9.99], "O50": [11.42, 10.61, 4.48], "O52": [1.09, 2.39, 3.03], "O53": [12.18, 8.57, 1.79], "O54": [4.04, 9.33, 5.09], "O55": [3.0, 4.95, 8.93], "O57": [1.76, 0.6, 9.39], "O58": [4.02, 6.65, 4.94], "O59": [2.26, 2.69, 7.5], "O62": [8.79, 8.8, 5.18], "O63": [5.89, 4.92, 4.46], "O64": [1.41, 4.47, 1.75], "O65": [11.49, 7.11, 9.5], "O67": [1.02, 7.25, 10.75], "O68": [11.17, 4.15, 2.31], "Te69": [3.25, 4.12, 10.56], "Te70": [11.15, 2.11, 6.86], "Te71": [0.42, 0.71, 3.81], "Te72": [7.29, 2.75, 11.01], "Te73": [6.52, 11.05, 4.01], "Te74": [8.76, 10.57, 8.07], "Te75": [4.37, 9.87, 6.84], "Te76": [10.66, 1.81, 10.4], "Te77": [5.45, 5.81, 1.74], "Te79": [6.62, 1.85, 7.68], "Te80": [9.95, 0.58, 3.04], "Te81": [11.67, 6.87, 2.31], "Te82": [1.2, 4.21, 7.65], "Te83": [0.96, 11.04, 0.87], "Te85": [3.01, 8.08, 0.63], "Te86": [4.77, 2.11, 2.39], "Te87": [9.43, 3.78, 1.51], "Te88": [3.25, 1.14, 8.48], "Te90": [12.02, 8.21, 10.97], "Te91": [7.39, 3.77, 4.4], "Te96": [9.71, 6.94, 8.64], "Te97": [2.21, 7.64, 8.89], "Te98": [1.41, 4.57, 3.63], "Zr102": [0.2, 2.93, 1.11]}}]}